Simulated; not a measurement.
{"formula": "K3InBi2", "space_group": "Ibam", "property": "refractive index and optical absorption", "method": {"name": "r²SCAN+rVV10 by independent particles, moved to HSE06's gap, without excitons, local fields, phonons or spin–orbit coupling", "program": "dft", "known_error": "In our test on PbTe, whose gap spin–orbit coupling nearly closes, this method falsely made it a solar cell of 28% efficiency."}, "notes": ["The onsets share the error of HSE06's gap. In our tests on 56 compounds of Tl, Pb or Bi, HSE06 without spin–orbit coupling missed the measured gap by 0.5 eV on average, and was usually too wide.", "The remaining notes are on the crystal's structure and ground state.", "The ground state's two gaps alone don't show whether spin–orbit coupling has inverted the bands.", "Without spin–orbit coupling, the gap in r²SCAN+rVV10 of a compound of Pb, Bi or Po can be far wider than the real one, as it is in PbTe and Bi₂Te₃.", "With spin–orbit coupling a gap in r²SCAN+rVV10 is usually too narrow, unless the bands are inverted, so it needn't be nearer the real one than the gap without."], "caution": "Some of these results are doubtful; see the notes after them.", "structure": {"cell": {"a": 8.377, "b": 15.568, "c": 7.525}, "sites": [["K", "4a", 0, 0, 0.25], ["K", "8j", 0.2019, 0.3268, 0], ["In", "4b", 0.5, 0, 0.25], ["Bi", "8j", 0.2005, 0.6036, 0]], "relaxed_in": "r²SCAN+rVV10", "starting_structure": "a calculated one from the Open Quantum Materials Database"}, "values": {"refractive_index_at_long_wavelengths": 3.11, "electronic_permittivity": 9.69, "refractive_index_at_589_nm": 3.44, "refractive_index_at_589_nm_by_polarisation": {"along a": 3.37, "along b": 2.92, "along c": 3.95}, "birefringence_at_long_wavelengths": 0.196, "birefringence_at_589_nm": 1.03, "abbe_number": null, "onset_of_direct_absorption_at_1_per_μm_eV": 0.8, "onset_above_band_gap_eV": 0.07, "onset_of_direct_absorption_at_10_per_μm_eV": 1.39, "direct_absorption_at_589_nm_per_μm": 28, "efficiency_of_an_ideal_solar_cell_0.5_μm_thick_by_direct_absorption_percent": 23.0}, "ground_state": {"method": "r²SCAN+rVV10", "program": "dft", "energy_above_hull_meV_per_atom": 8, "magnetic_order": "none"}, "notes_on_the_results": {"notes": ["Spin–orbit coupling takes much of HSE06's gap, so this spectrum, which lacks it, may be far from the real one.", "Every transition is moved up by 0.14 eV, which makes the least direct gap 0.74 eV, as in HSE06. That is also its band gap.", "The transition across r²SCAN+rVV10's least direct gap, at Γ, is allowed: its Kane energy 2|p|²/m is 2.23 eV, as a mean over polarisations (6.7 along a, 0.00 along b and 0.00 along c). Another strong transition lies only 0.04 eV higher, and isn't counted.", "The polarisations' onsets lie close together: their spread, from where one reaches 1 per μm to where all do, is 0.05 eV.", "Up to 8 eV, the mean ε₂, smoothed by 0.1 eV, has peaks of 9.1 at 2.4 eV and 12 at 3.3 eV.", "Light of 589 nm lies above the direct gap, so the index there is the real part of a complex one, which we haven't tested and which can change fast with the wavelength. The mean index doesn't rise from 656 nm to 486, where it is 3.34 and 2.90, so it has no Abbe number.", "Sunlight (AM1.5G) offers 58.4 mA/cm² above the band gap of 0.74 eV, of which a film 500 nm thick on a mirror, with no reflection at its front, absorbs 54.5. With only the radiative loss of a perfect absorber with that gap, a film's efficiency would be 23.0%.", "Spin–orbit coupling, which is left out, narrows the least direct gap by 0.59 eV, and may move the onsets by as much. A solar cell's efficiency could be far from this one.", "Spin–orbit coupling may invert these bands, which would make this spectrum's edge false."]}, "run_times": {"this_property": ["HSE06 single point with band energies (12 atoms, 32 k-points, bands at 6 k-points): 34 s on 32 vCPUs (Intel Xeon).", "r²SCAN+rVV10 single point with independent-particle optics (12 atoms, 75 k-points, 152 bands, k·p interpolation between the k-points): 1.7 min on 4 vCPUs (Intel Xeon).", "r²SCAN+rVV10 single point with independent-particle optics (12 atoms, 75 k-points, 1 k-point for the optics, 22 empty bands): 67 s on 4 vCPUs (Intel Xeon).", "Together these used 29 vCPU-minutes."]}}